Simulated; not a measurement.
{"formula": "Hf3Pt4Sb4", "space_group": "I-42m", "property": "orbital make-up of the electronic states", "method": {"name": "r²SCAN, with Löwdin's projections of the states", "program": "our DFT code", "known_error": "In our tests on 61 crystals, our DFT code and VASP agreed within 0.05 eV on a centre and 1 point on a share nine times in ten, but another choice of orbitals often changes a share by 10 to 60% of itself, and typically moves a centre by 0.1 eV, or by 0.3 for an early metal's d and 0.7 for a metal's p."}, "notes": ["Our DFT code projects the states on free atoms' orbitals, made orthogonal by Löwdin's method, and our own script averages over energy, so counts and shares are approximate.", "A shell's centre is the mean energy of the middle 80% of its filled states, over all its element's atoms, and its marks are the means around their 10% and 90% points. Its count includes its share of the bonds, so a formally empty shell has one too.", "Energies are from the valence-band top, and states are counted down to −12 eV, or −17 for Hf 5d, Sb 5s and Sb 5p. A shell may have gaps between its marks, so its centre is a mean and needn't be a level. Weight in a distant band can pull a mark far out, and the centre too.", "The shares of the highest filled and the lowest empty state are means over any states that are degenerate with them. Those within 0.3 eV can differ, since a flatter band nearby can outweigh that state.", "The rest of the states lies in shells that aren't named, such as most elements' outer s, or in no orbital, as between the atoms. Most metals' empty p shells aren't projected on, so their neighbours' counts and shares take in part of that weight.", "These states are calculated without spin–orbit coupling, which would split Hf 5d, Pt 5d and Sb 5p.", "The remaining notes are on the crystal's structure and ground state.", "With spin–orbit coupling a gap in r²SCAN is usually too narrow, so it needn't be nearer the real one than the gap without."], "caution": "The crystal's structure or ground state is in some doubt; see the notes after the results.", "structure": {"cell": {"a": 6.36, "c": 12.472}, "sites": [["Hf", "2a", 0, 0, 0], ["Hf", "4d", 0, 0.5, 0.25], ["Pt", "8i", 0.2345, 0.2345, 0.1312], ["Sb", "4c", 0, 0.5, 0], ["Sb", "4e", 0, 0, 0.2665]], "relaxed_in": "r²SCAN", "starting_structure": "a calculated one from the Open Quantum Materials Database"}, "values": {"filled_shells": {"Hf 5d": {"electrons_per_atom": 3.0, "centre_eV": -2.8, "lower_mark_eV": -6.8, "upper_mark_eV": -0.4}, "Pt 5d": {"electrons_per_atom": 8.9, "centre_eV": -3.97, "lower_mark_eV": -5.4, "upper_mark_eV": -2.2}, "Sb 5s": {"electrons_per_atom": 1.6, "centre_eV": -9.78, "lower_mark_eV": -10.9, "upper_mark_eV": -4.1}, "Sb 5p": {"electrons_per_atom": 3.6, "centre_eV": -3.3, "lower_mark_eV": -6.1, "upper_mark_eV": -0.7}}, "shares_within_0.3_eV_of_the_valence_band_top_percent": {"Hf 5d": 52, "Sb 5p": 29, "Pt 5d": 10, "Sb 5s": 1, "the rest": 7}, "shares_within_0.3_eV_of_the_conduction_band_bottom_percent": {"Hf 5d": 37, "Pt 5d": 23, "Sb 5p": 19, "Sb 5s": 10, "the rest": 11}, "shares_of_the_highest_filled_state_percent": {"Hf 5d": 69, "Sb 5p": 14, "Pt 5d": 11, "the rest": 6}, "shares_of_the_lowest_empty_state_percent": {"Hf 5d": 32, "Pt 5d": 21, "Sb 5s": 17, "Sb 5p": 14, "the rest": 16}}, "ground_state": {"method": "r²SCAN", "program": "our DFT code", "energy_above_hull_meV_per_atom": 0, "magnetic_order": "none"}, "notes_on_the_results": {"notes": ["The remaining notes are on the crystal's structure and ground state.", "Without spin–orbit coupling, a narrow gap in r²SCAN of a compound of Sb, Te, Hg or Tl can be too wide as well as too narrow."]}, "run_times": {"this_property": ["Our DFT code, r²SCAN single point with density of states (11 atoms, 5×5×5 k-mesh, 10×10×10 k-mesh for the density of states): 45 s on 16 vCPUs (AMD EPYC)."]}}